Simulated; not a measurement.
{"title": "Hydrogen abstraction by a radical, on AlN(10-10), with one NH₂ on each top Al and one H on each top N: first AlMe₃ monomer binds at N–H and loses Me as CH₄; and in this step the radical NH₂ takes a hydrogen from the grafted group's Me", "sort": "hydrogen abstraction by a radical", "process": "Steps of this sort occur in a plasma's half-cycle of atomic layer deposition. These molecules and this surface are one of many combinations that were calculated for comparison, and need not be a working process.", "equation": "N–AlMe₂* + NH₂ → N–AlMe(CH₂)* + NH₃", "notation": "A star marks what is bound to the surface. The atoms before a grafted atom count the surface's hydrogens that its ligands have taken, and it may be bonded to more. Me is methyl.", "surface": "AlN(10-10), with one NH₂ on each top Al and one H on each top N, carrying the product of N–H* + AlMe₃ → N–AlMe₂* + CH₄. Its Al atom is bonded to one N and one NH₂ of the face's own", "molecules": ["AlMe₃, trimethylaluminium (TMA)", "NH₂, amino radical"], "series": [{"series": "on several surfaces: first AlMe₃ monomer binds at X–H and loses Me as CH₄; and in this step the radical NH₂ takes a hydrogen from the grafted group's Me", "what_changes": "the surface", "here": "AlN(10-10), with one NH₂ on each top Al and one H on each top N"}, {"series": "on AlN(10-10), with one NH₂ on each top Al and one H on each top N: first AlL₃ binds at N–H and loses L as HL; and in this step the radical NH₂ takes a hydrogen from the grafted group's L", "what_changes": "the ligand L", "here": "Me"}, {"series": "on AlN(10-10), with one NH₂ on each top Al and one H on each top N: first a precursor of Al binds at N–H and loses Me as CH₄; and in this step the radical NH₂ takes a hydrogen from the grafted group's Me", "what_changes": "the rest of the precursor", "here": "AlMe₃ monomer"}, {"series": "on AlN(10-10), with one NH₂ on each top Al and one H on each top N: first AlMe₃ monomer binds at N–H and loses Me as CH₄; and in this step the radical R takes a hydrogen from the grafted group's Me", "what_changes": "the radical R", "here": "NH₂"}], "method": {"slab": "The slab was cut from the bulk crystal, with 4 bilayers and the same ending on its back. That and the lowest 2 bilayers are held. The best arrangements from annealing with the learned potential PET-MAD-S were at most 0.01 eV lower in DFT. The cell has r²SCAN+rVV10's own lattice constants. For this record DFT relaxed all but the 72 held atoms of the slab's 152 (Al₄₉C₂H₄₁N₆₀), in a periodic cell of 10.56 by 9.95 Å at 118° (0.93 nm²) that is 30 Å high. Any DFT that went into making the slab beforehand, as for its lattice constants, was done in our DFT code, another plane-wave PAW code.", "dft": "Plane-wave PAW DFT in VASP 6.6.1, with a cutoff of 500 eV, the Γ point alone, Gaussian smearing of 0.01 eV and a dipole correction. Each gas is one molecule in a box, at the same cutoff. The PAW datasets are VASP's Al, C_GW_new, H_GW and N_GW_new, whose projectors are applied in real space on slabs. Structures were converged on r²SCAN+rVV10's own forces, to 0.03 eV/Å unless a doubt says otherwise, by our optimiser, in which a learned potential only chooses the next point. Each energy is then a single point from a fresh start, with its total moment held at a whole number. Where a closed shell on a slab had orbitals that polarise easily, or a narrow gap, a start with opposed moments was tried too, and a triplet if that won, if the gap was narrow or, in r²SCAN+rVV10, if one atom had filled and empty levels close together. A molecule with a small gap was tried at other total moments. Other methods began from r²SCAN+rVV10's moments, and on a slab kept an open shell's total. The lowest state is given, and that search can miss a lower one. The values in HSE06-D3(BJ), rev-vdW-DF2 and RPBE are such single points on r²SCAN+rVV10's structures, and not those methods' own minima or saddles. RPBE has no dispersion term, so can put a state that dispersion binds, as it does a large adsorbed molecule, far too high. Short launches in RPBE start each run, seed its spins, and print the charges of r²SCAN+rVV10's orbitals, which they then hold still. Their energies and forces, of which VASP can warn, aren't used.", "search": "The radical was set down by rule at the 2 most open sites, and the path was sought in DFT from there, with no wider search. Each saddle has a negative curvature in DFT, and was followed down on both sides. Another path, or another reaction altogether, may exist.", "zero_point_terms": "They are harmonic, from the vibrations of 8 atoms at and around the reacting bonds, with all the others held. Each is for r²SCAN+rVV10's own states, and needn't suit a method whose value is between others. DFT's are from central differences of 0.03 Å, which soften the turning of an X–H, so that a free H₂'s or HF's reads up to about 200i cm⁻¹. "}, "known_errors": ["This sort of step hasn't been checked against measurements. Where 17 of our saddles' energies from the gas were set against experiments, mostly for small molecules on silicon and metals, r²SCAN+rVV10 was off by 0.38 eV on average (70% of their mean size), and too low in 16. On the same structures the error was 0.30 eV (55%) in rev-vdW-DF2, 0.28 eV (51%) in RPBE. These checks, and any counts of repeated searches, are from calculations in our DFT code, another code. On our DFT code's structures for 81 cases, VASP's barriers and energies differed from that code's by a mean 0.016 eV in r²SCAN+rVV10 (1.4% of their mean size), by 0.009 eV or less in HSE06-D3(BJ) and RPBE (under 1%), and by 0.031 eV in rev-vdW-DF2 (3%). In the 38 quickest of 64 cases that were repeated whole, r²SCAN+rVV10's values differed by a median 0.013 eV (1%). But three of those searches ended with another path or site, and had values up to fourfold, or 1.5 eV, apart.", "In our DFT code, a finer k-mesh moved barriers and reaction energies by under 0.01 eV on average (under 1%), and by 0.17 eV at most.", "Energies are electronic ones, extrapolated to no smearing, with no zero-point, thermal or entropy terms and no spin–orbit coupling. They hold for this slab and coverage, and the slab's size wasn't varied for this case."], "reacting_bonds": {"site_and_mechanism": "from a CH₃ bonded to one Al", "bonds_to_form": ["N153–H147"], "bonds_to_break": ["C145–H147"]}, "outcome": "One saddle was found on the path.", "values": [{"quantity": "barrier", "definition": "The energy of the saddle less that of the adsorbed complex. The path itself starts 0.20 eV above the latter, and no barrier between those two was calculated.", "eV": {"r²SCAN+rVV10": 0.32, "HSE06-D3(BJ)": 0.39, "rev-vdW-DF2": 0.2, "RPBE": 0.12}, "agreement": "The slab's 3 methods with dispersion span 0.19 eV, or 59% of r²SCAN+rVV10's value.", "zero_point_term_to_add_eV": {"r²SCAN+rVV10": -0.1}}, {"quantity": "saddle's energy from the gas", "definition": "The energy of the saddle less that of the reactants apart. It's negative where the saddle lies below the gas's level.", "eV": {"r²SCAN+rVV10": -0.06, "HSE06-D3(BJ)": 0.03, "rev-vdW-DF2": -0.18, "RPBE": 0.13}, "agreement": "The slab's 3 methods with dispersion lie on both sides of zero, and span 0.21 eV. RPBE, without dispersion, has the opposite sign to r²SCAN+rVV10.", "zero_point_term_to_add_eV": {"r²SCAN+rVV10": -0.01}}, {"quantity": "reverse barrier", "definition": "The energy of the saddle less that of the path's end.", "eV": {"r²SCAN+rVV10": 0.65, "HSE06-D3(BJ)": 0.73, "rev-vdW-DF2": 0.56, "RPBE": 0.63}, "agreement": "The slab's 3 methods with dispersion span 0.17 eV, or 26% of r²SCAN+rVV10's value.", "zero_point_term_to_add_eV": {"r²SCAN+rVV10": -0.11}}, {"quantity": "adsorption energy", "definition": "The energy of the adsorbed complex less that of the reactants apart. It's negative where the gas binds, before it reacts. Only places near the reacting sites were searched.", "eV": {"r²SCAN+rVV10": -0.38, "HSE06-D3(BJ)": -0.36, "rev-vdW-DF2": -0.38, "RPBE": 0.02}, "agreement": "The slab's 3 methods with dispersion agree on the sign, and span 0.02 eV, or 5% of r²SCAN+rVV10's value.", "zero_point_term_to_add_eV": {"r²SCAN+rVV10": 0.08}}, {"quantity": "reaction energy", "definition": "The energy of the products apart less that of the reactants apart. It's negative where the step releases energy. The surface after was relaxed from this path's end, and may not be in its lowest form.", "eV": {"r²SCAN+rVV10": -0.5, "HSE06-D3(BJ)": -0.5, "rev-vdW-DF2": -0.55, "RPBE": -0.53}, "agreement": "The slab's 3 methods with dispersion agree on the sign, and span 0.05 eV, or 10% of r²SCAN+rVV10's value. RPBE, without dispersion, has the same sign as r²SCAN+rVV10.", "zero_point_term_to_add_eV": {"r²SCAN+rVV10": 0.06}}, {"quantity": "reaction energy before anything leaves", "definition": "The energy of the path's end less that of the reactants apart.", "eV": {"r²SCAN+rVV10": -0.71, "HSE06-D3(BJ)": -0.7, "rev-vdW-DF2": -0.74, "RPBE": -0.5}, "agreement": "The slab's 3 methods with dispersion agree on the sign, and span 0.04 eV, or 6% of r²SCAN+rVV10's value. RPBE, without dispersion, has the same sign as r²SCAN+rVV10.", "zero_point_term_to_add_eV": {"r²SCAN+rVV10": 0.1}}, {"quantity": "desorption energy of what leaves", "definition": "The energy of the products apart less that of the path's end. It includes the surface's relaxation afterwards, and no barrier to it was searched for.", "eV": {"r²SCAN+rVV10": 0.21, "HSE06-D3(BJ)": 0.2, "rev-vdW-DF2": 0.19, "RPBE": -0.03}, "agreement": "The slab's 3 methods with dispersion agree on the sign, and span 0.02 eV, or 10% of r²SCAN+rVV10's value.", "zero_point_term_to_add_eV": {"r²SCAN+rVV10": -0.04}}], "rate_constants": {"about": "log₁₀ of rates in s⁻¹ over one saddle at one site, by harmonic transition-state theory. Each takes its method's energies, and r²SCAN+rVV10's quantum vibrations of the atoms that the zero-point terms cover, with those under 50 cm⁻¹ raised to that. The spread is that of the methods with dispersion. It isn't the whole error, since tunnelling, other paths, anharmonic motion and the other atoms' entropy are left out. None is given where a barrier is too low for the theory, or from a molecule that the method binds by under 3kT. They haven't been checked against measurements, and aren't rates of growth or etching.", "tables": [{"of": "From the gas over the saddle. It's for a free site and an ideal gas at 1 Torr, and holds while adsorbed molecules mostly desorb again. None is given where they would mostly fill the site.", "rates": [{"celsius": 100, "log10_per_second": {"r²SCAN+rVV10": 4.1, "HSE06-D3(BJ)": 2.9, "rev-vdW-DF2": null, "RPBE": 1.5}}, {"celsius": 200, "log10_per_second": {"r²SCAN+rVV10": 3.9, "HSE06-D3(BJ)": 2.9, "rev-vdW-DF2": null, "RPBE": 1.9}}, {"celsius": 300, "log10_per_second": {"r²SCAN+rVV10": 3.8, "HSE06-D3(BJ)": 3.0, "rev-vdW-DF2": 4.9, "RPBE": 2.1}, "spread_in_decades": 1.9}, {"celsius": 400, "log10_per_second": {"r²SCAN+rVV10": 3.8, "HSE06-D3(BJ)": 3.1, "rev-vdW-DF2": 4.7, "RPBE": 2.3}, "spread_in_decades": 1.6}]}, {"of": "From the adsorbed complex over the saddle. The molecule can desorb instead, so this doesn't rank gases by how readily they react.", "rates": [{"celsius": 100, "log10_per_second": {"r²SCAN+rVV10": 9.6, "HSE06-D3(BJ)": 8.7, "rev-vdW-DF2": 11.2, "RPBE": null}, "spread_in_decades": 2.5}, {"celsius": 200, "log10_per_second": {"r²SCAN+rVV10": 10.2, "HSE06-D3(BJ)": 9.5, "rev-vdW-DF2": 11.5, "RPBE": null}, "spread_in_decades": 2.0}, {"celsius": 300, "log10_per_second": {"r²SCAN+rVV10": 10.7, "HSE06-D3(BJ)": 10.1, "rev-vdW-DF2": 11.7, "RPBE": null}, "spread_in_decades": 1.6}, {"celsius": 400, "log10_per_second": {"r²SCAN+rVV10": 11.0, "HSE06-D3(BJ)": 10.4, "rev-vdW-DF2": 11.9, "RPBE": null}, "spread_in_decades": 1.5}]}, {"of": "Backwards from the path's end over the saddle. The molecule can desorb instead, so this doesn't rank gases by how readily they react.", "rates": [{"celsius": 100, "log10_per_second": {"r²SCAN+rVV10": 4.3, "HSE06-D3(BJ)": 3.2, "rev-vdW-DF2": 5.5, "RPBE": null}, "spread_in_decades": 2.3}, {"celsius": 200, "log10_per_second": {"r²SCAN+rVV10": 5.7, "HSE06-D3(BJ)": 4.8, "rev-vdW-DF2": 6.7, "RPBE": null}, "spread_in_decades": 1.9}, {"celsius": 300, "log10_per_second": {"r²SCAN+rVV10": 6.7, "HSE06-D3(BJ)": 5.9, "rev-vdW-DF2": 7.5, "RPBE": null}, "spread_in_decades": 1.6}, {"celsius": 400, "log10_per_second": {"r²SCAN+rVV10": 7.3, "HSE06-D3(BJ)": null, "rev-vdW-DF2": null, "RPBE": null}}]}]}, "notes": ["A separate search over sites and conformers found no product of this equation alone that lies more than 0.05 eV below this path's.", "The adsorbed complex was relaxed from one that another case's search had found.", "HSE06-D3(BJ)'s exact exchange is on VASP's coarser grid (PRECFOCK = Fast). "], "states": {"about": "All of these are r²SCAN+rVV10's, unless a key names another method. An atom's number is its place in the cell, and a bonded neighbour is any atom within about 1.3 times the sum of the covalent radii, which at a saddle can be a mere contact. Energies count from the surface before the step, with any arriving gas far away. An imaginary wavenumber is from DFT's curvature along a direction that the optimiser's model gave, so its size is roughly a lower limit. Stiff vibrations are the harmonic ones above 1300 cm⁻¹, of the atoms around the reacting bonds alone. An atom's moment is that within its Voronoi cell. A slab's gap and edges are those of the whole thin slab at its k-points, surface states and underside included, so they aren't the material's own. Where a molecule has no bound empty level, its LUMO is a state of its box. The dipole is the whole cell's, and is positive where its positive end is on top. Bader's charges are from VASP's smooth valence density, in basins that critic2 found, and in tests lay up to 0.23 e from those of our DFT code (about 6% of Si's, and 10% of H's). ", "in_order": [{"state": "the surface before the step", "is": "a minimum", "lengths_Å": {"C145–H147": 1.1}, "stiff_vibrations_per_cm": [1434, 1458, 2976, 3034, 3071], "bonded_neighbours_Å": {"C145": "H146 1.09, H148 1.10, H147 1.10, Al144 2.00", "H147": "C145 1.10"}, "bader_charges_e": {"C145": -0.57, "H147": -0.06}, "gap_eV": {"r²SCAN+rVV10": 4.17, "HSE06-D3(BJ)": 4.93}, "band_edges_from_the_vacuum_eV": {"r²SCAN+rVV10": {"highest_filled": -5.53, "lowest_empty": -1.35}, "HSE06-D3(BJ)": {"highest_filled": -6.18, "lowest_empty": -1.25}}, "dipole_e_Å": -0.13}, {"state": "the arriving gas", "is": "a molecule of NH₂", "stiff_vibrations_per_cm": [1527, 3339, 3430], "bonded_neighbours_Å": {"N153": "H154 1.03, H155 1.03"}, "bader_charges_e": {"N153": -0.76}, "moments_muB": {"molecule": 1.0, "N153": 0.86}, "homo_lumo_gap_eV": {"r²SCAN+rVV10": 3.94, "HSE06-D3(BJ)": 5.16}}, {"state": "the adsorbed complex", "is": "a minimum off the path, the lowest that was found with the gas whole, which may lie at another site", "energy_eV": -0.38, "lengths_Å": {"H155–N106": 2.14, "N153–H99": 2.17}, "stiff_vibrations_per_cm": [1443, 1460, 1555, 2979, 3028, 3071, 3222, 3414], "bonded_neighbours_Å": {"H99": "N97 1.02", "N106": "H107 1.01, H108 1.02, Al88 1.85", "N153": "H154 1.03, H155 1.03", "H155": "N153 1.03"}, "bader_charges_e": {"H99": 0.44, "N106": -1.62, "N153": -0.89, "H155": 0.45, "sum over the atoms from the gas": -0.05}, "moments_muB": {"cell": 1.0, "N153": 0.82}, "gap_eV": {"r²SCAN+rVV10": 1.75, "HSE06-D3(BJ)": 2.85}, "dipole_e_Å": -0.12}, {"state": "the path's start", "is": "a minimum", "energy_eV": -0.19, "lengths_Å": {"N153–H147": 2.38, "C145–H147": 1.1}}, {"state": "the saddle", "is": "a saddle", "energy_eV": -0.06, "lengths_Å": {"N153–H147": 1.4, "C145–H147": 1.24}, "angles_deg": {"C145–H147–N153": 172}, "imaginary_wavenumber_per_cm": 909, "stiff_vibrations_per_cm": [1386, 1406, 1532, 3026, 3089, 3372, 3461], "bonded_neighbours_Å": {"C145": "H146 1.09, H148 1.10, H147 1.24, Al144 2.00", "H147": "C145 1.24", "N153": "H154 1.02, H155 1.02"}, "bader_charges_e": {"C145": -0.73, "H147": 0.2, "N153": -0.99}, "moments_muB": {"cell": 1.0, "N153": 0.5, "C145": 0.28}, "gap_eV": {"r²SCAN+rVV10": 2.11, "HSE06-D3(BJ)": 3.06}, "dipole_e_Å": -0.03}, {"state": "the path's end", "is": "a minimum", "energy_eV": -0.71, "lengths_Å": {"N153–H147": 1.02, "C145–H147": 2.53}, "stiff_vibrations_per_cm": [1400, 1650, 1658, 3030, 3113, 3410, 3527, 3562], "bonded_neighbours_Å": {"C145": "H146 1.09, H148 1.10, Al144 1.98", "H147": "N153 1.02", "N153": "H154 1.01, H155 1.01, H147 1.02"}, "bader_charges_e": {"C145": -0.71, "H147": 0.43, "N153": -1.25}, "moments_muB": {"cell": 1.0, "C145": 0.69}, "gap_eV": {"r²SCAN+rVV10": 2.68, "HSE06-D3(BJ)": 3.51}, "dipole_e_Å": 0.13}, {"state": "the surface after the step", "is": "a minimum", "stiff_vibrations_per_cm": [1379, 3036, 3123], "bonded_neighbours_Å": {"C145": "H146 1.09, H148 1.10, Al144 1.97"}, "bader_charges_e": {"C145": -0.78}, "moments_muB": {"cell": 1.0, "C145": 0.68}, "gap_eV": {"r²SCAN+rVV10": 2.83, "HSE06-D3(BJ)": 3.61}, "band_edges_from_the_vacuum_eV": {"r²SCAN+rVV10": {"highest_filled": -5.34, "lowest_empty": -2.52}, "HSE06-D3(BJ)": {"highest_filled": -5.82, "lowest_empty": -2.21}}, "dipole_e_Å": -0.11}, {"state": "the leaving gas", "is": "a molecule of NH₃", "lengths_Å": {"N153–H147": 1.01}, "stiff_vibrations_per_cm": [1663, 1666, 3450, 3572, 3574], "bonded_neighbours_Å": {"H147": "N153 1.01", "N153": "H155 1.01, H154 1.01, H147 1.01"}, "bader_charges_e": {"H147": 0.41, "N153": -1.23}, "homo_lumo_gap_eV": {"r²SCAN+rVV10": 6.21, "HSE06-D3(BJ)": 6.75}}]}, "structures": {"about": "Positions in Å of the reacting groups and the atoms that hold them, with the vacuum along +z. The slab is periodic in its plane, so two bonded atoms may be printed a cell apart. The minima and saddles are r²SCAN+rVV10's.", "the path's start": "Al144 1.84 6.55 19.44; C145 0.68 5.44 20.63; H146 -0.12 4.78 20.26; H147 0.21 6.15 21.32; H148 1.30 4.80 21.26; N153 -0.68 8.23 22.08; H154 -1.44 7.66 22.49; H155 0.06 8.18 22.79", "the saddle": "Al144 1.87 6.55 19.42; C145 0.71 5.42 20.59; H146 -0.17 4.82 20.32; H147 0.25 6.37 21.25; H148 1.27 4.84 21.33; N153 -0.33 7.30 22.12; H154 -1.11 6.73 22.48; H155 0.36 7.25 22.88", "the path's end": "Al144 1.84 6.55 19.42; C145 0.70 5.34 20.50; H146 -0.23 4.80 20.32; H147 -0.18 7.21 21.96; H148 1.06 5.08 21.50; N153 -0.49 8.18 22.05; H154 -1.38 8.16 22.53; H155 0.17 8.64 22.68"}, "run_times": ["search for the lowest product with the learned potential PET-MAD and D3(BJ), 2 runs (155 to 157 atoms): 736 to 764 s each on 16 vCPUs (AMD EPYC).", "first guesses at the step's saddles with the learned potential PET-MAD and D3(BJ) (157 atoms): 791 s on 16 vCPUs (AMD EPYC).", "relaxations with a learned potential, and not DFT (152 atoms): 50 s on one shared H100.", "checks of the proposed structures with the learned potential PET-MAD and D3(BJ) (157 atoms): 49 s on 8 vCPUs (AMD EPYC).", "r²SCAN+rVV10 relaxation in VASP, with the learned potential PET-MAD choosing the steps, 12 runs (144 to 155 atoms): 242 to 1,124 s each on 32 vCPUs (AMD EPYC, Intel Xeon).", "r²SCAN+rVV10 single point in VASP, after a rough start in RPBE, 15 runs (144 to 155 atoms): 211 to 489 s each on 32 vCPUs (AMD EPYC, Intel Xeon).", "r²SCAN+rVV10 relaxation of a molecule in VASP, with the learned potential PET-MAD choosing the steps, 3 runs (3 to 13 atoms): 88 to 1,055 s each on 8 vCPUs (AMD EPYC, Intel Xeon).", "r²SCAN+rVV10 single point of a molecule in VASP, after a rough start in RPBE, 3 runs (3 to 13 atoms): 94 to 290 s each on 8 vCPUs (AMD EPYC).", "relaxations with the learned potential PET-MAD and D3(BJ) (152 atoms): 184 s on 16 vCPUs (AMD EPYC).", "r²SCAN+rVV10 search for saddles and their ends in VASP, with the learned potential PET-MAD choosing the steps (155 atoms): 5,648 s on 32 vCPUs (AMD EPYC).", "rev-vdW-DF2 single point of a molecule in VASP, after a rough start in RPBE, 2 runs (3 to 4 atoms): 43 to 164 s each on 8 vCPUs (AMD EPYC).", "RPBE single point of a molecule in VASP, after a rough start in RPBE, 2 runs (3 to 4 atoms): 24 to 84 s each on 8 vCPUs (AMD EPYC).", "HSE06-D3(BJ) single point of a molecule in VASP, after a rough start in RPBE, 2 runs (3 to 4 atoms): 34 to 76 s each on 8 vCPUs (AMD EPYC).", "rev-vdW-DF2 single point in VASP, after a rough start in RPBE, 5 runs (151 to 155 atoms): 271 to 434 s each on 16 vCPUs (AMD EPYC, Intel Xeon).", "RPBE single point in VASP, after a rough start in RPBE, 5 runs (151 to 155 atoms): 215 to 319 s each on 16 vCPUs (AMD EPYC, Intel Xeon).", "HSE06-D3(BJ) single point in VASP, after a rough start in RPBE, 5 runs (151 to 155 atoms): 276 to 1,258 s each on 32 vCPUs (AMD EPYC, Intel Xeon).", "r²SCAN+rVV10 force constants by finite differences in VASP, 5 runs (151 to 155 atoms): 1,792 to 6,381 s each on 32 vCPUs (AMD EPYC, Intel Xeon).", "r²SCAN+rVV10 force constants by finite differences in VASP, 2 runs (3 to 4 atoms): 826 to 2,277 s each on 8 vCPUs (AMD EPYC)."]}